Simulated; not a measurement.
{"formula": "CrGe2Br6", "space_group": "C2/m", "property": "band gap", "method": {"name": "HSE06, without phonons or spin–orbit coupling", "program": "dft", "known_error": "In our tests on 44 magnetic insulators of 3d metals, HSE06 missed the measured gap, mostly an edge of absorption, by 0.7 eV on average, and was usually too wide."}, "notes": ["Excitations within a partly filled d shell can absorb light far below this gap.", "Coordinates of k are in the reciprocal axes of the conventional cell.", "The remaining notes are on the crystal's structure and ground state.", "r²SCAN+U+rVV10 can choose the wrong magnetic order, or give one to a crystal that really has none."], "caution": "The crystal's structure or ground state is in some doubt; see the notes after the results.", "structure": {"cell": {"a": 16.523, "b": 3.974, "c": 7.796, "beta": 94.29}, "sites": [["Cr", "2a", 0, 0, 0], ["Ge", "4i", 0.3352, 0, 0.7067], ["Br", "4i", 0.1525, 0, 0.0117], ["Br", "4i", 0.1498, 0, 0.5231], ["Br", "4i", 0.4921, 0, 0.7562]], "relaxed_in": "r²SCAN+U+rVV10 (U = 1 eV on Cr)", "starting_structure": "a calculated one from the Alexandria database"}, "values": {"band_gap_eV": 2.5, "gap_type": "direct", "valence_top_at": "zone-boundary point k = (0, 0, 0.5)", "conduction_bottom_at": "zone-boundary point k = (0, 0, 0.5)", "least_direct_gap_eV": 2.5, "sizes_of_the_largest_moments_within_atomic_spheres_μB": {"Cr": 3.54}}, "ground_state": {"method": "r²SCAN+U+rVV10", "program": "dft", "energy_above_hull_meV_per_atom": 46, "band_gap_eV": 1.06, "magnetic_order": "ferromagnetic", "kind_of_order_is_decided_in_this_method": false}, "notes_on_the_results": {"notes": ["Both edges belong to the majority spin.", "The valence bands are as high at the zone-boundary point k = (0.5, 0.5, 0), to within 0.01 eV.", "The remaining notes are on the crystal's structure and ground state.", "The crystal's relaxation moved far from the starting structure.", "The magnetic order is undecided, since the lowest states are too close to rank with confidence."]}, "run_times": {"this_property": ["HSE06 single point with band energies (9 atoms, 36 k-points, bands at 6 k-points, spin-polarised): 46 s on 16 vCPUs (Intel Xeon)."]}}